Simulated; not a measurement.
{"material": "amorphous SiO₂/largely crystalline HfO₂ with an oxide layer of Ba", "family": "dipole layers between amorphous silica and largely crystalline hafnia", "design": {"dopant": "Ba", "codopant": null, "share": 50}, "added_cations_1e14_per_cm2": {"Ba": 7.26}, "method": "Learned potentials made this structure. NEP89 quenched the two films, and PET-MAD relaxed them, and then, with every mass set to 25 u, melted the middle of the stack at 5000 K, held it at 3200 K for 4.5 ps, cooled it to 1400 K in 9 ps and then to 100 K, and relaxed it. r²SCAN at 500 eV (PAW, Γ point, dipole correction) then relaxed it for up to 12 steps, towards 0.12 eV/Å. Atoms tagged 0 stayed where the potentials put them, and those tagged 2 moved as one body. The undoped stacks' and crystalline oxides' values were calculated beforehand in the DFT code, with the same PAW files. A threshold shift is the vacuum step of a blank, which is the same stack with a layer of HfO₂, less this stack's.", "check_against_measurements": "This method missed its check: for six elements, differences between mean shifts were 0.32 V off, where 0.25 was allowed and predicting no change gives 0.44. That supports a large change's direction, and not its size. The other quantities are unchecked. No measured shift was compared for Ba.", "limits": "There is no silicon channel, gate metal or fixed charge, and the layer was put at the interface by hand. The potentials have no explicit long-range electrostatics. PET-MAD's energies favour large dipoles more than r²SCAN's do, so it probably exaggerates differences between layers. The slab's free faces can set its gap. The melt's height is fixed by an assumed volume for each oxide, which the added thickness mostly repeats.", "note": "This is one small glass. Its step scatters from glass to glass by 0.6 to 1.2 V, depending on the layer, so only the mean of many is a prediction. A state's shares are as the DFT code divides it among the atoms, and another division would give other shares.", "zero_of_the_shifts": "The blank only adds HfO₂ to HfO₂, which should shift nothing, yet its vacuum step lies 0.26 ± 0.05 V from that of the stack with no layer, for an unknown cause. So the zero of these shifts is unsure by about that much, and those from the blank were mostly more negative than the measured ones.", "threshold_shift_of_all_cells_V": {"mean": -1.329, "standard_error": 0.079, "cells": 126, "mean_from_the_stack_with_no_layer": -1.066}, "r2SCAN": {"vacuum_step_hafnia_less_silica_eV": 0.53, "slab_gap_eV": 3.233, "highest_filled_state_shares": {"O": 0.95, "Si": 0.0, "Hf": 0.05, "Ba": 0.0}, "lowest_empty_state_shares": {"O": 0.66, "Si": 0.21, "Hf": 0.0, "Ba": 0.12}, "threshold_shift_V": -2.17, "largest_force_left_eV_per_angstrom": 0.113, "dopants": {"Ba": {"effective_coordination_number": 4.85, "oxygen_bond_angstrom": 2.671, "share_of_its_oxygens_on_Si": 0.47, "share_of_its_oxygens_on_Hf": 0.6}}, "Si_O_Si_bridges": 43, "oxygens_on_one_Si": 10, "O_O_bonds": 0}, "HSE06_on_that_structure": {"vacuum_step_hafnia_less_silica_eV": 0.422, "slab_gap_eV": 4.235}, "structure_from_the_learned_potentials": {"cell_angstrom": [10.5, 10.5, 30.0], "elements": "O O Si O Si O Si O O O O Si O Si O O Si O O O O O O Si O O O O Si O O O Si Si Si O O Si O O Si O Si O O Si Si O O Si O Si Si O Si Si O O O O O O O O O O O Si O O Si Si O O Hf Hf O O O Hf Hf O O O O Hf Hf O Hf O Hf Hf O O O O O O O Hf Hf O O O O O O O O O Hf Hf O O O Hf Hf O O Hf O Hf O O O O Hf O Hf Hf O Hf Hf O O O O O Hf O Hf O O O Ba Ba Ba O Ba Ba O Ba O Ba O O O O Ba O", "tags": "0000110011101101010100000011000010000101101100111010111101000110010010101112212211121221222121112122111121111221121212222122211122211222121212211111111111111111", "positions_angstrom": [[2.664, 7.051, 7.64], [5.564, 3.476, 8.112], [6.219, 0.589, 7.142], [2.446, 10.055, 9.052], [4.312, 5.349, 11.206], [8.086, 0.251, 11.122], [6.163, 3.412, 6.611], [1.375, 8.033, 5.608], [9.416, 9.143, 12.661], [6.828, 6.748, 10.298], [10.377, 1.129, 12.242], [8.824, 4.387, 7.429], [5.237, 5.919, 12.408], [10.337, 2.378, 13.306], [7.292, 1.156, 8.254], [0.764, 5.362, 10.307], [5.41, 6.345, 6.118], [4.05, 6.65, 10.185], [6.736, 7.254, 5.809], [1.374, 7.905, 10.105], [0.376, 8.959, 7.859], [8.032, 5.595, 8.109], [9.531, 3.603, 8.67], [0.558, 3.048, 8.692], [3.46, 4.846, 8.69], [6.916, 9.828, 6.407], [3.904, 4.291, 14.732], [6.256, 3.127, 14.465], [0.179, 8.973, 6.261], [4.008, 6.889, 5.424], [3.392, 2.081, 8.712], [5.607, 4.732, 5.794], [1.363, 4.202, 11.231], [7.649, 8.38, 6.599], [3.836, 6.4, 8.568], [9.908, 4.815, 6.289], [5.872, 1.86, 6.145], [9.555, 10.378, 11.584], [5.21, 6.528, 7.716], [9.412, 7.078, 9.783], [9.381, 7.59, 13.19], [7.77, 8.082, 8.21], [6.293, 6.706, 13.491], [10.489, 6.87, 12.18], [9.162, 8.438, 5.962], [3.307, 0.58, 8.09], [7.921, 6.815, 9.191], [10.034, 7.311, 14.595], [0.567, 3.693, 12.528], [0.934, 4.253, 6.183], [2.83, 4.772, 11.762], [4.21, 3.451, 8.976], [5.438, 4.348, 15.268], [8.49, 2.905, 16.051], [1.02, 9.283, 9.299], [7.71, 2.4, 14.768], [0.987, 2.714, 5.562], [4.802, 3.866, 10.52], [1.383, 4.032, 7.713], [1.86, 5.415, 5.55], [4.829, 0.07, 7.838], [1.272, 2.96, 10.155], [8.737, 2.732, 13.458], [2.594, 0.757, 6.635], [7.766, 3.491, 6.63], [0.738, 2.056, 14.567], [0.278, 0.039, 5.754], [2.464, 6.873, 6.02], [7.856, 6.945, 13.018], [0.528, 1.597, 7.943], [0.242, 6.854, 10.591], [1.073, 1.298, 6.413], [5.706, 9.9, 16.784], [5.266, 0.34, 12.845], [3.009, 5.23, 20.475], [2.441, 8.679, 24.156], [0.97, 8.682, 22.762], [10.18, 1.855, 18.778], [8.941, 8.69, 22.555], [2.443, 1.677, 24.155], [4.161, 8.555, 20.403], [6.277, 5.73, 14.781], [4.828, 6.759, 20.943], [1.295, 10.43, 24.576], [8.399, 8.079, 16.87], [2.442, 5.175, 24.153], [10.359, 3.428, 23.04], [5.704, 8.188, 13.788], [7.696, 5.181, 24.14], [3.74, 6.928, 24.525], [5.105, 6.93, 23.05], [4.584, 1.775, 20.339], [3.739, 10.428, 24.53], [3.558, 5.64, 18.648], [10.218, 7.035, 21.004], [6.686, 1.587, 19.829], [8.942, 1.68, 22.558], [8.367, 10.379, 18.644], [0.974, 5.178, 22.757], [5.103, 10.429, 23.052], [9.783, 5.102, 20.332], [3.847, 8.512, 18.458], [2.421, 9.99, 20.297], [2.455, 8.422, 16.425], [3.687, 8.683, 22.569], [6.611, 8.474, 19.33], [8.25, 3.806, 19.78], [1.169, 5.108, 19.64], [4.484, 0.919, 18.513], [6.217, 8.681, 22.756], [5.106, 3.429, 23.049], [1.372, 1.184, 19.599], [2.709, 2.631, 19.863], [6.219, 1.678, 22.763], [8.787, 6.194, 18.899], [10.36, 6.93, 23.038], [0.853, 8.685, 20.549], [8.992, 6.933, 24.508], [6.549, 10.428, 24.574], [7.694, 8.681, 24.141], [8.945, 5.182, 22.555], [5.736, 10.133, 14.607], [1.295, 3.43, 24.576], [8.99, 10.432, 24.518], [3.691, 1.676, 22.569], [10.426, 0.022, 20.827], [8.62, 8.227, 18.674], [5.075, 10.329, 20.91], [7.697, 1.678, 24.145], [10.357, 10.432, 23.042], [3.739, 3.425, 24.525], [3.534, 10.074, 17.094], [6.374, 10.334, 18.667], [6.219, 5.181, 22.755], [6.55, 3.433, 24.57], [1.298, 6.927, 24.571], [2.396, 7.314, 20.371], [8.99, 3.431, 24.511], [2.132, 7.162, 18.009], [3.691, 5.176, 22.569], [8.752, 1.967, 20.179], [0.973, 1.681, 22.76], [6.551, 6.932, 24.569], [4.848, 3.696, 20.859], [2.108, 6.779, 14.481], [6.245, 5.312, 19.102], [7.487, 2.502, 10.253], [5.476, 4.246, 16.85], [6.082, 9.188, 10.903], [9.134, 5.574, 16.321], [3.897, 0.294, 15.219], [2.784, 3.603, 17.156], [0.393, 8.302, 18.639], [3.41, 2.033, 13.432], [7.413, 0.78, 14.807], [0.01, 10.044, 10.286], [1.908, 0.68, 17.719], [10.315, 3.212, 21.016], [9.866, 0.538, 16.499], [1.448, 5.854, 16.706]]}, "structure_after_r2SCAN": {"cell_angstrom": [10.5, 10.5, 30.0], "elements": "O O Si O Si O Si O O O O Si O Si O O Si O O O O O O Si O O O O Si O O O Si Si Si O O Si O O Si O Si O O Si Si O O Si O Si Si O Si Si O O O O O O O O O O O Si O O Si Si O O Hf Hf O O O Hf Hf O O O O Hf Hf O Hf O Hf Hf O O O O O O O Hf Hf O O O O O O O O O Hf Hf O O O Hf Hf O O Hf O Hf O O O O Hf O Hf Hf O Hf Hf O O O O O Hf O Hf O O O Ba Ba Ba O Ba Ba O Ba O Ba O O O O Ba O", "tags": "0000110011101101010100000011000010000101101100111010111101000110010010101112212211121221222121112122111121111221121212222122211122211222121212211111111111111111", "positions_angstrom": [[2.664, 7.051, 7.64], [5.564, 3.476, 8.112], [6.219, 0.589, 7.142], [2.446, 10.055, 9.052], [4.286, 5.308, 11.192], [8.116, 0.311, 11.095], [6.163, 3.412, 6.611], [1.375, 8.033, 5.608], [9.325, 9.04, 12.535], [6.897, 6.719, 10.314], [10.414, 1.022, 12.344], [8.824, 4.387, 7.429], [5.265, 5.823, 12.34], [10.259, 2.378, 13.266], [7.292, 1.156, 8.254], [0.773, 5.342, 10.217], [5.41, 6.345, 6.118], [4.053, 6.636, 10.179], [6.736, 7.254, 5.809], [1.39, 7.901, 10.102], [0.376, 8.959, 7.859], [8.032, 5.595, 8.109], [9.531, 3.603, 8.67], [0.558, 3.048, 8.692], [3.46, 4.846, 8.69], [6.916, 9.828, 6.407], [3.795, 4.157, 14.484], [6.14, 2.995, 14.197], [0.179, 8.973, 6.261], [4.008, 6.889, 5.424], [3.392, 2.081, 8.712], [5.607, 4.732, 5.794], [1.324, 4.199, 11.191], [7.649, 8.38, 6.599], [3.836, 6.4, 8.568], [9.908, 4.815, 6.289], [5.872, 1.86, 6.145], [9.55, 10.352, 11.581], [5.21, 6.528, 7.716], [9.468, 7.093, 9.68], [9.381, 7.518, 13.159], [7.77, 8.082, 8.21], [6.301, 6.59, 13.462], [10.446, 6.774, 12.109], [9.162, 8.438, 5.962], [3.307, 0.58, 8.09], [7.956, 6.815, 9.183], [10.133, 7.329, 14.519], [0.441, 3.684, 12.427], [0.934, 4.253, 6.183], [2.782, 4.769, 11.718], [4.21, 3.451, 8.976], [5.308, 4.169, 15.071], [8.302, 2.644, 15.88], [1.021, 9.28, 9.304], [7.55, 2.221, 14.56], [0.987, 2.714, 5.562], [4.77, 3.826, 10.513], [1.383, 4.032, 7.713], [1.86, 5.415, 5.55], [4.829, 0.07, 7.838], [1.273, 2.931, 10.141], [8.635, 2.649, 13.302], [2.594, 0.757, 6.635], [7.766, 3.491, 6.63], [0.624, 2.235, 14.578], [0.278, 0.039, 5.754], [2.464, 6.873, 6.02], [7.89, 6.783, 13.06], [0.528, 1.597, 7.943], [0.253, 6.83, 10.542], [1.073, 1.298, 6.413], [5.502, 9.58, 16.505], [5.048, 0.161, 12.647], [2.898, 4.939, 20.242], [2.239, 8.385, 23.933], [0.769, 8.388, 22.539], [9.882, 1.509, 18.608], [8.74, 8.396, 22.332], [2.241, 1.383, 23.932], [3.816, 8.304, 20.241], [6.163, 5.568, 14.702], [4.559, 6.495, 20.702], [1.094, 10.136, 24.353], [8.054, 7.359, 16.401], [2.24, 4.881, 23.93], [10.157, 3.134, 22.817], [5.69, 8.076, 13.64], [7.494, 4.886, 23.917], [3.538, 6.634, 24.302], [4.903, 6.635, 22.827], [4.468, 1.473, 20.077], [3.537, 10.134, 24.308], [3.422, 5.413, 18.416], [10.0, 6.716, 20.761], [6.632, 1.1, 19.6], [8.74, 1.385, 22.335], [8.148, 9.837, 17.949], [0.772, 4.884, 22.534], [4.901, 10.135, 22.829], [9.652, 4.802, 20.083], [3.731, 8.358, 18.279], [2.102, 9.733, 20.103], [2.339, 8.214, 16.235], [3.486, 8.389, 22.346], [6.603, 8.024, 19.002], [7.997, 3.546, 19.819], [1.062, 4.782, 19.428], [4.395, 0.674, 18.25], [6.015, 8.386, 22.533], [4.904, 3.134, 22.826], [1.119, 0.984, 19.483], [2.587, 2.328, 19.637], [6.018, 1.383, 22.54], [8.788, 5.737, 18.519], [10.159, 6.635, 22.815], [0.518, 8.405, 20.272], [8.79, 6.638, 24.285], [6.347, 10.133, 24.351], [7.492, 8.386, 23.918], [8.743, 4.887, 22.332], [5.559, 9.985, 14.461], [1.093, 3.135, 24.353], [8.789, 10.138, 24.295], [3.49, 1.382, 22.346], [10.126, -0.257, 20.613], [8.45, 7.763, 18.139], [4.849, 10.019, 20.675], [7.495, 1.384, 23.922], [10.155, 10.138, 22.82], [3.538, 3.131, 24.302], [3.342, 9.897, 16.916], [6.246, 9.892, 18.4], [6.018, 4.886, 22.532], [6.348, 3.139, 24.348], [1.096, 6.632, 24.348], [2.117, 7.073, 20.083], [8.788, 3.137, 24.288], [1.996, 6.918, 17.792], [3.489, 4.881, 22.346], [8.541, 1.711, 20.101], [0.771, 1.386, 22.537], [6.349, 6.637, 24.346], [4.719, 3.401, 20.602], [2.13, 6.592, 14.31], [6.122, 5.114, 18.845], [7.463, 2.53, 10.311], [5.307, 3.92, 16.634], [6.105, 9.162, 10.891], [9.203, 5.166, 15.96], [3.721, 0.205, 15.06], [2.674, 3.323, 16.958], [0.18, 8.001, 18.335], [3.267, 1.888, 13.256], [7.237, 0.615, 14.516], [0.03, 10.055, 10.29], [1.725, 0.493, 17.582], [10.241, 2.881, 20.765], [9.785, 0.391, 16.3], [1.385, 5.606, 16.474]]}, "run_times": ["melt and quench of 2 cells with the learned potential PET-MAD, 64 runs (160 atoms): 2,282 to 7,462 s each on 4 vCPUs (AMD EPYC, Intel Xeon).", "r²SCAN relaxation, 126 runs (160 atoms): 100 to 864 s each on 16 vCPUs (AMD EPYC, Intel Xeon).", "HSE06 single point, 4 runs (160 atoms): 441 to 710 s each on 16 vCPUs (AMD EPYC, Intel Xeon)."]}